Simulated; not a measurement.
{"formula": "Ca8Ga2Al", "space_group": "C2/m", "property": "relaxed structure and formation energy", "method": {"name": "r²SCAN", "program": "dft", "known_error": "On alloys and other crystals with few anions or none in our tests, it missed measured formation enthalpies by 0.05 eV per atom and volumes by 1.5% on average. Its competing phases and elements may have used one too. Put on one zero, their energies agreed within 0.13 meV per atom in nine of ten, but about one magnetic run in fifty ended in another state."}, "notes": ["A learned potential took the relaxation's first steps, and DFT finished it. No distortion of lower symmetry was looked for, except any that an order of spins or orbitals brings, so the crystal may be unstable against one.", "The hull is built from a list of measured and predicted phases of these elements, in the same method. Most of those were relaxed by a learned potential and then loosely by DFT, which in a few left the potential's cell as it was.", "The states at the Fermi level are averaged over about 0.1 eV.", "A label such as Ca1 counts that element's sites, in the structure's order.", "The formation energy is relative to fcc Ca, α-Ga and fcc Al.", "Our list of phases has no other structure of this formula, so none was compared."], "caution": "Some of these results are doubtful; see the notes after them.", "values": {"formation_energy_eV_per_atom": -0.289, "energy_above_hull_meV_per_atom": 7, "cohesive_energy_eV_per_atom": 2.65, "band_gap_eV": 0.0, "states_at_fermi_level_per_eV_per_atom": 0.28, "unenhanced_sommerfeld_coefficient_mJ_per_K2_per_mol_of_atoms": 0.66, "density_g_per_cm3": 2.35, "volume_Å3_per_atom": 31.27, "magnetic_order": "ferromagnetic", "kind_of_order_is_decided_in_this_method": false, "net_moment_μB_per_formula_unit": 0.82, "dimensions_of_bonding": 3, "is_polar": false, "nearest_neighbours_Å": {"Ca–Ga": 3.05, "Ca–Al": 3.23}, "neighbours": {"Ca1": "1 Al at 3.23 Å, 2 Ga at 3.25 Å and 7 Ca at 3.52 to 3.96 Å", "Ca2": "3 Ga (1 at 3.06 and 2 at 3.35 Å), 1 Al at 3.29 Å and 6 Ca (1 at 3.52, 2 at 3.61 and 3 at 3.63 Å)", "Ca3": "3 Ga (1 at 3.05 and 2 at 3.49 Å) and 10 Ca at 3.56 to 4.03 Å", "Ca4": "1 Ga at 3.10 Å, 2 Al at 3.24 Å and 10 Ca at 3.59 to 4.14 Å", "Ga": "9 Ca at 3.05 to 3.49 Å", "Al": "8 Ca (2 at 3.23, 4 at 3.24 and 2 at 3.29 Å) [cube]"}, "lowest_mixture_of_other_formulas": [{"formula": "Ca28Ga11", "space_group": "Imm2", "share_of_atoms": 0.645, "formation_energy_eV_per_atom": -0.362, "structure_is_from": "the Materials Project"}, {"formula": "Ca8Al3", "space_group": "P-1", "share_of_atoms": 0.333, "formation_energy_eV_per_atom": -0.185, "structure_is_from": "the Materials Project"}, {"formula": "Ca", "share_of_atoms": 0.022}], "energy_above_that_mixture_meV_per_atom": 7}, "structure": {"cell": {"a": 18.551, "b": 5.315, "c": 7.462, "beta": 110.75}, "sites": [["Ca", "4i", 0.0989, 0, 0.4546], ["Ca", "4i", 0.1706, 0, 0.9589], ["Ca", "4i", 0.3021, 0, 0.6966], ["Ca", "4i", 0.4708, 0, 0.2142], ["Ga", "4i", 0.3204, 0, 0.3065], ["Al", "2a", 0, 0, 0]], "relaxed_in": "r²SCAN", "before_relaxation": {"source": "a calculated one from the Alexandria database", "space_group": "C2/m", "cell": {"a": 18.49, "b": 5.339, "c": 7.5, "beta": 110.91}, "sites": [["Ca", "4i", 0.0987, 0, 0.4545], ["Ca", "4i", 0.1704, 0, 0.958], ["Ca", "4i", 0.3036, 0, 0.6997], ["Ca", "4i", 0.4714, 0, 0.215], ["Ga", "4i", 0.3206, 0, 0.3083], ["Al", "2a", 0, 0, 0]]}}, "notes_on_the_results": {"notes": ["The relaxed crystal is itself among the listed phases, one from Alexandria.", "The magnetic order is undecided, since no order with opposed spins was tried. DFT often gives a metal weak moments that the real one lacks, so this one's may not be real."]}, "run_times": {"relaxation_and_ground_state": ["The learned potential PET-MAD, first guess at the structure, which DFT may not use (11 atoms): 16 s on 4 vCPUs (AMD EPYC).", "r²SCAN single point, 2 runs (11 atoms): 13 s (120 k-points, light settings) and 27 s (36 k-points, spin-polarised) on 4 vCPUs (AMD EPYC).", "r²SCAN single point, 4 runs (11 atoms): from 10 s (315 k-points) to 44 s (315 k-points, spin-polarised) on 16 vCPUs (AMD EPYC), summing to 95 s.", "r²SCAN relaxation (11 atoms, 135 k-points, spin-polarised, 4 steps): 33 s on 16 vCPUs (AMD EPYC).", "r²SCAN single point with band energies, 2 runs (11 atoms, 315 k-points, spin-polarised): 52 s (bands at 71 k-points) and 61 s (bands at 193 k-points) on 16 vCPUs (AMD EPYC).", "Together these used 68 vCPU-minutes."]}}